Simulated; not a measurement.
{"formula": "Ba2CeBe2As4", "space_group": "C2/m", "property": "orbital make-up of the electronic states", "method": {"name": "r²SCAN+rVV10, with Löwdin's projections of the states", "program": "our DFT code", "known_error": "In our tests on 61 crystals, our DFT code and VASP agreed within 0.05 eV on a centre and 1 point on a share nine times in ten, but another choice of orbitals often changes a share by 10 to 60% of itself, and typically moves a centre by 0.1 eV, or by 0.3 for an early metal's d and 0.7 for a metal's p."}, "notes": ["Our DFT code projects the states on free atoms' orbitals, made orthogonal by Löwdin's method, and our own script averages over energy, so counts and shares are approximate.", "A shell's centre is the mean energy of the middle 80% of its filled states, over all its element's atoms, and its marks are the means around their 10% and 90% points. Its count includes its share of the bonds, so a formally empty shell has one too.", "Energies are from the valence-band top, and states are counted down to −12 eV, or −17 for Ba 5p, Ce 5d, As 4s and As 4p. A shell may have gaps between its marks, so its centre is a mean and needn't be a level. Weight in a distant band can pull a mark far out, and the centre too.", "The shares of the highest filled and the lowest empty state are means over any states that are degenerate with them. Those within 0.3 eV can differ, since a flatter band nearby can outweigh that state.", "The rest of the states lies in shells that aren't named, such as most elements' outer s, or in no orbital, as between the atoms. Most metals' empty p shells aren't projected on, so their neighbours' counts and shares take in part of that weight.", "The empty d shell of Ba is projected on for the shares, and not for the counts.", "The d shells of Ba and Ce are wide enough to take in part of the neighbours' states, so their weight in the filled states can be too high.", "These states are calculated without spin–orbit coupling, which would split Ba 5p and Ce 4f.", "The remaining notes are on the crystal's structure and ground state.", "r²SCAN leaves the 4f electron of trivalent Ce at the Fermi level, which can make an insulator a metal. A partly filled 4f shell has several states in r²SCAN, and a calculation can end in one that is up to 0.1 eV per atom above the lowest."], "caution": "The crystal's structure or ground state is in some doubt; see the notes after the results.", "values": {"filled_shells": {"Ba 5p": {"electrons_per_atom": 6.0, "centre_eV": -13.34, "lower_mark_eV": -13.7, "upper_mark_eV": -12.4}, "Ce 5d": {"electrons_per_atom": 2.3, "centre_eV": null, "lower_mark_eV": null, "upper_mark_eV": -0.9}, "Ce 4f": {"electrons_per_atom": 1.0, "centre_eV": -0.66, "lower_mark_eV": -1.9, "upper_mark_eV": -0.2}, "As 4s": {"electrons_per_atom": 1.5, "centre_eV": -9.93, "lower_mark_eV": -11.0, "upper_mark_eV": -7.3}, "As 4p": {"electrons_per_atom": 4.0, "centre_eV": -1.93, "lower_mark_eV": -3.9, "upper_mark_eV": -0.5}}, "shares_within_0.3_eV_of_the_valence_band_top_percent": {"As 4p": 58, "Ce 4f": 29, "Ba 5d": 7, "Ce 5d": 3, "As 4s": 1, "the rest": 3}, "shares_within_0.3_eV_of_the_conduction_band_bottom_percent": {"Ce 4f": 93, "Ba 5d": 2, "Ce 5d": 1, "As 4p": 1, "the rest": 1}, "shares_of_the_highest_filled_state_percent": {"As 4p": 53, "Ce 4f": 38, "Ba 5d": 6, "Ce 5d": 1, "the rest": 2}, "shares_of_the_lowest_empty_state_percent": {"Ce 4f": 95, "Ba 5d": 1, "the rest": 3}}, "structure": {"cell": {"a": 15.269, "b": 4.102, "c": 7.566, "beta": 110.7}, "sites": [["Ba", "4i", 0.1366, 0, 0.5731], ["Ce", "2a", 0, 0, 0], ["Be", "4i", 0.3253, 0, 0.0216], ["As", "4i", 0.2048, 0, 0.1576], ["As", "4i", 0.4758, 0, 0.2434]], "relaxed_in": "r²SCAN+rVV10", "starting_structure": "a calculated one from the Alexandria database"}, "ground_state": {"method": "r²SCAN+rVV10", "program": "our DFT code", "energy_above_hull_meV_per_atom": 29, "magnetic_order": "none"}, "notes_on_the_results": {"notes": ["Part of Ce 5d lies far down, among the s bands, which pull its lower mark down to −9.6 eV, and can pull its centre too, which comes out at −2.91 eV, so neither is given as a value.", "The highest energy at which Ba 5p holds most of the states is −12.95 eV, and the next band begins 1.60 eV above that.", "The remaining notes are on the crystal's structure and ground state.", "At its size, the gap in r²SCAN+rVV10 is typically 20 to 40% too narrow, by our tests, and can be under half the real one.", "Its Ce comes out tetravalent, with no moment, which is doubtful in a compound without N, O, F or Cl: in our tests Ce was trivalent in all 30 such compounds that had a gap and a measured structure, though most of their formulas ask for that. So the real crystal, if it exists, may have moments on Ce, and then a narrower gap or none, whatever the method's usual error."]}, "run_times": {"this_property": ["Our DFT code, r²SCAN+rVV10 single point with density of states, 2 runs (9 atoms, 256 k-points, 1,568-point k-mesh for the density of states): 48 to 79 s each on 16 vCPUs (Intel Xeon).", "Of these, the runs added for the analysis of the shells (methods run: r²SCAN+rVV10) used 13 vCPU-minutes.", "Of these, the runs added for the analysis of the band edges (methods run: r²SCAN+rVV10) used 21 vCPU-minutes.", "A calculation may also rest on runs that weren't added for it."]}}